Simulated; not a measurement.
{"formula": "Pd5Sb2", "space_group": "P6_3cm", "property": "relaxed structure and formation energy", "method": {"name": "r²SCAN", "program": "dft", "known_error": "On compounds other than oxides and halides in our tests, it missed measured formation enthalpies by 0.06 eV per atom and volumes by 1.6% on average. Its competing phases and elements may have used any of our builds. Put on one zero, their energies agreed within 0.13 meV per atom in nine of ten, but about one magnetic run in fifty ended in another state."}, "notes": ["A learned potential took the relaxation's first steps, and DFT finished it. No distortion of lower symmetry was looked for, except any that an order of spins or orbitals brings, so the crystal may be unstable against one.", "The values with spin–orbit coupling rest on a further run, with no atom moved. All the others leave it out.", "The hull is built from a list of measured and predicted phases of these elements, in the same method. Most of those were relaxed by a learned potential and then loosely by DFT, which in a few left the potential's cell as it was.", "In our tests the cohesive energies of 22 transition metals missed by 0.4 eV per atom on average, and a compound carries its elements' errors in proportion.", "The states at the Fermi level are averaged over about 0.1 eV.", "A label such as Pd1 counts that element's sites, in the structure's order.", "The formation energy is relative to fcc Pd (ferromagnetic in r²SCAN, unlike the real metal; the moments lower that metal by about 10 meV per Pd atom) and rhombohedral Sb."], "values": {"formation_energy_eV_per_atom": -0.448, "energy_above_hull_meV_per_atom": 2, "cohesive_energy_eV_per_atom": 4.1, "band_gap_eV": 0.0, "states_at_fermi_level_per_eV_per_atom": 0.32, "unenhanced_sommerfeld_coefficient_mJ_per_K2_per_mol_of_atoms": 0.76, "density_g_per_cm3": 10.84, "volume_Å3_per_atom": 16.97, "magnetic_order": "none", "formation_energy_with_spin_orbit_eV_per_atom": -0.439, "band_gap_with_spin_orbit_eV": 0.0, "states_at_fermi_level_with_spin_orbit_per_eV_per_atom": 0.33, "dimensions_of_bonding": 3, "is_polar": true, "nearest_neighbours_Å": {"Pd–Sb": 2.62}, "neighbours": {"Pd1 and Pd5": "4 Sb at 2.65 to 2.87 Å and 9 Pd at 2.87 to 3.14 Å", "Pd2": "4 Sb (3 at 2.76 and 1 at 2.81 Å) and 9 Pd (3 at 2.89, 3 at 2.98 and 3 at 3.36 Å)", "Pd3": "3 Sb at 2.70 Å and 8 Pd at 2.81 to 3.14 Å", "Pd4": "4 Sb (1 at 2.62, 2 at 2.69 and 1 at 2.73 Å) and 8 Pd at 2.82 to 3.05 Å [anticuboctahedron]", "Pd6": "5 Sb (1 at 2.62, 2 at 3.01 and 2 at 3.06 Å) and 8 Pd (6 at 2.81 to 3.00 and 2 at 3.36 Å)", "Sb1": "10 Pd at 2.62 to 2.87 Å", "Sb2 and Sb3": "10 Pd at 2.62 to 3.06 Å"}, "lowest_mixture_of_other_formulas": [{"formula": "Pd8Sb3", "space_group": "R-3c", "share_of_atoms": 0.786, "formation_energy_eV_per_atom": -0.45, "structure_is_from": "the Materials Project"}, {"formula": "Pd2Sb", "space_group": "Cmc2_1", "share_of_atoms": 0.214, "formation_energy_eV_per_atom": -0.446, "structure_is_from": "the Materials Project"}], "energy_above_that_mixture_meV_per_atom": 2}, "measured": ["Measured at an unlisted temperature: a = 7.606 Å and c = 13.863 Å (Journal of the Less Common Metals, 1970; COD 9012382). The relaxed volume is 2.6% larger. In the measured cell, the relaxed fractional coordinates put every atom within 0.13 Å of its measured place.", "Measured on Pd5Sb2 (stibiopalladinite, P63cm): density 10.8 g/cm³ (calculated from X-ray cell).", "Measured: volume 16.54 Å³/atom (diffraction)."], "structure": {"cell": {"a": 7.663, "c": 14.018}, "sites": [["Pd", "2a", 0, 0, 0], ["Pd", "4b", "1/3", "2/3", 0.1459], ["Pd", "6c", 0.262, 0, 0.1709], ["Pd", "6c", 0.3102, 0, 0.3784], ["Pd", "6c", 0.3703, 0, 0.7691], ["Pd", "6c", 0.372, 0, 0.9794], ["Sb", "2a", 0, 0, 0.2998], ["Sb", "4b", "1/3", "2/3", 0.3461], ["Sb", "6c", 0.3318, 0, 0.573]], "relaxed_in": "r²SCAN", "before_relaxation": {"source": "a measured one from the Crystallography Open Database", "space_group": "P6_3cm", "cell": {"a": 7.606, "c": 13.863}, "sites": [["Pd", "2a", 0, 0, 0], ["Pd", "4b", "1/3", "2/3", 0.142], ["Pd", "6c", 0.259, 0, 0.164], ["Pd", "6c", 0.306, 0, 0.369], ["Pd", "6c", 0.37, 0, 0.761], ["Pd", "6c", 0.376, 0, 0.974], ["Sb", "2a", 0, 0, 0.284], ["Sb", "4b", "1/3", "2/3", 0.337], ["Sb", "6c", 0.339, 0, 0.567]]}}, "notes_on_the_results": {"notes": ["Another structure of this formula, one built by analogy with a form of Pd₅Bi₂, in space group C2/m, lies 16 meV per atom above the crystal.", "The relaxed crystal is itself among the listed phases, one from the Materials Project, and the Materials Project or the COD lists a sample in its space group.", "No lower state came from starting with parallel spins."]}, "run_times": {"relaxation_and_ground_state": ["The learned potential PET-MAD, first guess at the structure, which DFT may not use (42 atoms): 23 s on 4 vCPUs (AMD EPYC).", "r²SCAN single point (42 atoms, 18 k-points, spin-polarised): 83 s on 4 vCPUs (AMD EPYC).", "r²SCAN single point, 4 runs (42 atoms): from 19 s (75 k-points, light settings) to 53 s (196 k-points) on 16 vCPUs (AMD EPYC), summing to 2.7 min.", "r²SCAN relaxation (42 atoms, 75 k-points, 4 steps): 41 s on 16 vCPUs (AMD EPYC).", "r²SCAN single point with band energies (42 atoms, 75 k-points, bands at 56 k-points): 1.7 min on 16 vCPUs (AMD EPYC).", "r²SCAN single point with density of states (42 atoms, 32 k-points, 256-point k-mesh for the density of states): 60 s on 16 vCPUs (AMD EPYC).", "r²SCAN+SOC single point with density of states (42 atoms, 32 k-points, 256-point k-mesh for the density of states): 4.0 min on 16 vCPUs (AMD EPYC).", "Together these used 2.8 vCPU-hours."]}}